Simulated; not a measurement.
{"step": "SiH2I2* → SiHI2* + H*", "covered_by": "Ta*, 27 in the cell, or 17.7 a nm²", "face": "TaSi₂(10-12)", "about": "Part of a network of reactions for the thermal atomic layer deposition of TaSi2 on itself. The slab was cut from the crystal at rev-vdW-DF2's lattice (a = 4.800, c = 6.586 Å), and is 7.6 Å thick, with its lowest 52% of atoms held and Si outermost. In rev-vdW-DF2 it had the lowest surface energy of 24 endings of 6 low-index faces that aren't polar, each in its smallest cell, at chemical potentials midway between those of the film's equilibria with its two neighbouring solids. In rev-vdW-DF2's tests of this slab with Cl, CO and an adatom, a finer k-mesh than the energies' moved an energy of adsorption by up to 0.009 eV (0.6%), a wider cell (where the site was the same) by 0.01 eV (0.7%), and more held layers by 0.06 eV (3.8%), where the percentages are of those energies' mean size.", "method": "Plane-wave PAW DFT in our DFT code. rev-vdW-DF2 made the structures and vibrations, from starts that learned potentials proposed, and r²SCAN+rVV10, optB88-vdW and RPBE are single points on those structures. optB88-vdW is close kin to rev-vdW-DF2, so their agreement shows little. RPBE has no dispersion, so it binds large fragments too weakly, to the slab and to each other. A star marks what is adsorbed. Energies are electronic, with no zero-point energy unless they say so. PET-MAD ran with D3 dispersion. The slab is Ta27Si60, with its lowest 45 atoms held, in a cell of 1.53 nm² by 30 Å, with a dipole correction. Its k-mesh is 2×2 shifted for structures and 3×3 shifted for energies, which are extrapolated from a Gaussian smearing of 0.2 eV. Each energy had a search for lower electronic states. rev-vdW-DF2's also tested for a magnet, and the other methods have spin only where it found one. In a bond or a structure the slab's atoms are marked (s) and the layer's (l), and z is from the slab's highest atom under the layer alone. Atoms count as bonded within 1.22 times the sum of their covalent radii plus 0.1 Å, and hollows of different stacking aren't told apart. Wavenumbers are with the slab held still, so by the reduced mass the stretch of a bond to one of its atoms is too low, by up to about half where that atom is much the lighter. The layer is held still too, so the stretch of a heavy atom's bond to one of its light atoms can be several times too low. The layer serves as the surface. Its atoms stay near their places in the lowest arrangement found in which all touch the slab, and none of the slab's moves by over about 1.8 Å. Each energy is taken against that layer alone. Whatever the equation names is added to the whole layer. Whether such a layer would form, or last at a process's temperature, isn't tested here. Each reactant and product is at its lowest found, in a cell of its own with the whole layer. But SiH2I2* was sought by landing the free molecule, so a lower form may lie behind a barrier. A path may pass through such a form, and the values still count from the given one.", "the_layer_alone_in_rev-vdW-DF2": {"copies_by_their_bonds": {"Ta to 1 Si": 9, "Ta to 3 Si and 1 Ta": 4, "Ta to 3 Si and 2 Ta": 3, "Ta to 2 Si and 1 Ta": 3, "Ta to 4 Si and 3 Ta": 3, "Ta to 5 Si and 2 Ta": 3, "Ta to 2 Si": 2}, "contacts_of_bonding_length_between_copies": {"Ta–Ta": 88}, "it_rebuilds_the_face": "It moves atoms of the slab by up to about 1.7 Å."}, "search": "The learned potential PET-MAD began 18 scans and 40 guesses with the bonds half made, and refined the lowest. DFT tried 2 of its lowest paths, and a lower one may exist. Moves between sites are taken to be faster than the step.", "known_errors": ["Against 15 barriers of small molecules on Ru, Rh, Ir and NiAl, derived from measurements (three are those of functionals that match molecular beams, one of them RPBE), the mean absolute error was 0.41 eV (46% of the mean size) in rev-vdW-DF2, 0.50 (55%) in r²SCAN+rVV10, 0.35 (39%) in optB88-vdW and 0.16 (18%) in RPBE. On average rev-vdW-DF2 put the 7 from the gas 0.56 eV (77%) too low, the 5 splittings on the surface 0.29 eV (31%) too low and the 3 recombinations 0.28 eV (22%) too high. In rev-vdW-DF2, 29 differences between them of over 0.2 eV (0.87 on average) were 58% off, and 86% had the right sign. So rev-vdW-DF2 missed our pass mark (0.2 eV and 25%, with differences under 50% off and 85% right in sign). RPBE met it. Trends between faces are barely tested. No measured case had a halogen, a precursor or a large ligand, or was on Mo or a silicide.", "That check is of clean faces. Among spectators only two values were checked, water's binding among O on Ru and CO's barrier to burning among O on Rh (with 0.44 of a layer, against the measured 0.5), and the mean absolute error was 0.18 eV (20% of the mean size) in rev-vdW-DF2, 0.33 (37%) in r²SCAN+rVV10, 0.18 (21%) in optB88-vdW and 0.27 (30%) in RPBE. These are too few for a pass.", "A lower arrangement may exist. A fragment that is no step's reactant has seldom had such a start.", "Of 161 random states and tops on covered faces, a search twice as long from another seed found one lower by over 0.1 eV for 29 (18%), by 1.12 eV at most, and only a higher one for 25. It found one for 1 of the 2 that had none.", "In 14 random cases with no spin in the narrower cells, VASP's r²SCAN+rVV10 gave the saddles' heights over their two ends within 0.008 eV of this program's on average (1.0% of their mean size), and 0.04 eV at worst."], "outcome": "On the lowest proposed path DFT couldn't converge this step's saddle, so the barrier is only an estimate, which may be too high or too low. The top is no stationary point: DFT relaxed it with its reacting coordinates held where PET-MAD's path was highest, and with springs on any other bond within the adsorbate that was about to part. Its distances from the slab were held too, as a first relaxation slid away from that point or was otherwise unsound. ", "top_above_the_free_molecule_eV": {"clean": {"rev-vdW-DF2": -1.14, "r²SCAN+rVV10": -1.14, "optB88-vdW": -0.99, "RPBE": -0.07}}, "in_rev-vdW-DF2": {"apart": {"H*": "H to 2 Ta"}, "at_the_top": {"bonds_to_the_slab_Å": {"I5–Ta(l)": [2.97, 2.98]}, "own_bonds_Å": {"I1–Si2": 2.45, "Si2–H3": 1.48, "Si2–H4": 1.49, "Si2–I5": 2.6}, "bader_charge_e": -0.14, "bader_charges_e": {"I1": -0.5, "Si2": 2.02, "H3": -0.62, "H4": -0.63, "I5": -0.42}, "work_function_eV": {"the_layer_alone": 4.36, "with_it": 3.99}, "wavenumbers_cm-1": "11i 7 15 32 50 72 91 230 351 400 575 683 862 2132 2203", "structure_Å": "I1 0.00 0.00 7.45; Si2 -2.11 -0.20 6.23; H3 -3.24 0.30 7.05; H4 -2.32 -1.60 5.76; I5 -1.99 1.22 4.05; Ta(l) -2.41 -0.43 1.61; Ta(l) 0.13 0.07 2.30"}}, "notes": ["SiH2I2* has no energy on this layer, as no state was found in which both stay whole.", "SiHI2* has no energy on this layer, as no state was found in which both stay whole.", "The clean face's top is no saddle.", "The two faces' tops are bound in unlike ways, so their difference includes a change of path.", "Where a top lies below the reactants or the products, the barrier is only the rise to the higher of those."], "doubts": ["Some of these results are doubtful; see the notes after them."], "notes_on_the_results": {"doubts": ["The top moves distant atoms of the slab or the layer by up to 0.46 Å, so its energy may include a change of the face itself."]}, "run_times": ["a search for a fragment's layers with the learned potential PET-MAD (117 atoms): 2,686 s on 16 vCPUs (AMD EPYC).", "anneals by molecular dynamics, and relaxations with a learned potential, and not DFT (114 atoms): 105 s on one shared H100.", "relaxations with a learned potential, and not DFT (114 atoms): 2 s on one shared H100.", "rev-vdW-DF2 relaxation of a slab in our DFT code, 5 runs (114 atoms): 230 to 474 s each on 16 vCPUs (AMD EPYC, Intel Xeon).", "rev-vdW-DF2 single point on a slab in our DFT code, with a search for lower electronic states, 2 runs (114 atoms): 63 to 702 s each on 16 vCPUs (AMD EPYC).", "a search for a fragment's poses with the learned potential PET-MAD (119 atoms): 1,289 s on 16 vCPUs (AMD EPYC).", "a search for a step's saddles with the learned potential PET-MAD (119 atoms): 2,189 s on 16 vCPUs (Intel Xeon).", "rev-vdW-DF2 search for a saddle and its ends in our DFT code, with the learned potential PET-MAD choosing the steps (119 atoms): 4,038 s on 16 vCPUs (AMD EPYC).", "a run of our DFT code that needed more memory, 2 runs (114 to 119 atoms): 267 to 280 s each on 16 vCPUs (Intel Xeon).", "rev-vdW-DF2 single point on a slab in our DFT code, with a search for lower electronic states, 2 runs (114 to 119 atoms): 355 to 388 s each on 32 vCPUs (AMD EPYC).", "r²SCAN+rVV10 single point on a slab in our DFT code, with a search for lower electronic states, 2 runs (114 to 119 atoms): 407 to 875 s each on 16 vCPUs (AMD EPYC, Intel Xeon).", "optB88-vdW single point on a slab in our DFT code, with a search for lower electronic states, 2 runs (114 to 119 atoms): 224 to 319 s each on 16 vCPUs (Intel Xeon).", "RPBE single point on a slab in our DFT code, with a search for lower electronic states, 2 runs (114 to 119 atoms): 110 to 117 s each on 16 vCPUs (AMD EPYC).", "rev-vdW-DF2 relaxation of a held top in our DFT code, with the learned potential PET-MAD choosing the steps (119 atoms): 187 s on 16 vCPUs (AMD EPYC).", "rev-vdW-DF2 force constants of an adsorbate by finite differences in our DFT code (119 atoms): 3,457 s on 16 vCPUs (Intel Xeon)."]}